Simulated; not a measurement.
{"fragment": "(CH3)3CNH2", "formula": "C4H11N", "covered_by": "F*, 12 in the cell, or 11.6 a nm²", "face": "Ir(111)", "about": "Part of a network of reactions for the thermal atomic layer deposition of Ir on itself. The slab was cut from the crystal at rev-vdW-DF2's lattice (a = 3.859 Å), and is 11.1 Å thick, with its lowest 67% of atoms held. In rev-vdW-DF2's tests of this slab with Cl, CO and an adatom, a finer k-mesh than the energies' moved an energy of adsorption by up to 0.02 eV (1.0%), a wider cell (where the site was the same) by 0.05 eV (2.3%), and more held layers by 0.06 eV (2.9%), where the percentages are of those energies' mean size.", "method": "Plane-wave PAW DFT in our DFT code. rev-vdW-DF2 made the structures and vibrations, from starts that learned potentials proposed, and r²SCAN+rVV10, optB88-vdW and RPBE are single points on those structures. optB88-vdW is close kin to rev-vdW-DF2, so their agreement shows little. RPBE has no dispersion, so it binds large fragments too weakly, to the slab and to each other. A star marks what is adsorbed. Energies are electronic, with no zero-point energy unless they say so. PET-MAD ran with D3 dispersion. The slab is Ir96, with its lowest 64 atoms held, in a cell of 1.03 nm² by 30 Å, with a dipole correction. Its k-mesh is 2×2 shifted for structures and 3×3 shifted for energies, which are extrapolated from a Gaussian smearing of 0.2 eV. Each energy had a search for lower electronic states. rev-vdW-DF2's also tested for a magnet, and the other methods have spin only where it found one. In a bond or a structure the slab's atoms are marked (s) and the layer's (l), and z is from the slab's highest atom under the layer alone. Atoms count as bonded within 1.22 times the sum of their covalent radii plus 0.1 Å, and hollows of different stacking aren't told apart. Wavenumbers are with the slab held still, so by the reduced mass the stretch of a bond to one of its atoms is too low, by up to about half where that atom is much the lighter. The layer is held still too, so the stretch of a heavy atom's bond to one of its light atoms can be several times too low. The layer's copies are spectators, and whatever the equation names is added to them. Every structure has that same count, which stay whole on the slab but are arranged anew, and its energy is taken against the layer alone, as its own search arranged it, which needn't be the lowest way. What is added can squeeze the spectators into the rest of a small cell, which can cost more than on a wide face at this coverage. Only a metal atom that is added, bare or in a complex, may bond to spectators, and not if one of its ligands is their like. Any other bond to one counts as another species, and so as another step. Whether such a layer would form, or last at a process's temperature, isn't tested here.", "the_layer_alone_in_rev-vdW-DF2": {"copies_by_their_bonds": {"F to 1 Ir": 12}}, "known_errors": ["Against 9 binding energies of H, O and small molecules on Ru, Rh and Ir, derived from measurements, the mean absolute error was 0.33 eV (29% of the mean size) in rev-vdW-DF2, 0.49 (43%) in r²SCAN+rVV10, 0.33 (29%) in optB88-vdW and 0.29 (25%) in RPBE. In rev-vdW-DF2, all of them were too strong. RPBE's error is mostly that of NH₃ and two alkanes, which it binds too weakly or not at all. In rev-vdW-DF2, 7 differences between them of over 0.2 eV (0.61 on average) were 25% off, and 100% had the right sign. So rev-vdW-DF2 missed our pass mark (0.2 eV and 25%, with differences under 50% off and 85% right in sign). Trends between faces are barely tested. No measured case had a halogen, a precursor or a large ligand, or was on Mo or a compound.", "That check is of clean faces. Among spectators only two values were checked, water's binding among O on Ru and CO's barrier to burning among O on Rh (with 0.44 of a layer, against the measured 0.5), and the mean absolute error was 0.18 eV (20% of the mean size) in rev-vdW-DF2, 0.33 (37%) in r²SCAN+rVV10, 0.18 (21%) in optB88-vdW and 0.27 (30%) in RPBE. These are too few for a pass.", "A lower arrangement may exist. A fragment that is no step's reactant has seldom had such a start.", "Of 161 random states and tops on covered faces, a search twice as long from another seed found one lower by over 0.1 eV for 29 (18%), by 1.12 eV at most, and only a higher one for 25. It found one for 1 of the 2 that had none.", "In 14 random cases with no spin in the narrower cells, VASP's r²SCAN+rVV10 gave the saddles' heights over their two ends within 0.008 eV of this program's on average (1.0% of their mean size), and 0.04 eV at worst."], "search": "The learned potential PET-MAD relaxed 72 starts, and then 32 changes to the lowest. Another learned potential relaxed the lowest again. DFT relaxed 5 of the proposed structures.", "reaction": "(CH3)3CNH2(g) → (CH3)3CNH2*", "its_energy_eV": {"covered": {"rev-vdW-DF2": -3.42, "r²SCAN+rVV10": -4.0, "optB88-vdW": -3.53, "RPBE": -1.46, "range": "2.54 eV, 82% of their mean size (0.58 eV without RPBE)", "signs": "agree"}, "clean": {"rev-vdW-DF2": -1.57, "r²SCAN+rVV10": -1.83, "optB88-vdW": -1.62, "RPBE": -0.43}}, "rise_from_the_clean_face_eV": {"rev-vdW-DF2": -1.84, "r²SCAN+rVV10": -2.17, "optB88-vdW": -1.91, "RPBE": -1.04, "range": "1.13 eV, 65% of their mean size (0.33 eV without RPBE)", "signs": "agree"}, "in_rev-vdW-DF2": {"bonded": "H to 1 Ir (×2); N to 1 Ir", "bonded_on_the_clean_face": "N to 1 Ir", "bonds_to_the_slab_Å": {"H7–Ir(s)": [1.94], "H12–Ir(s)": [1.94], "N14–Ir(s)": [2.13]}, "own_bonds_Å": {"C1–C5": 1.54, "C5–C6": 1.51, "C6–H7": 1.15, "C5–C10": 1.51, "C10–H12": 1.15, "C5–N14": 1.52}, "bader_charge_e": 0.69, "bader_charges_e": {"C1": 0.01, "C5": 0.3, "C6": 0.02, "C10": 0.02, "N14": -0.95}, "work_function_eV": {"the_layer_alone": 8.29, "with_it": 6.38}, "wavenumbers_cm-1": "76 109 154 188 198 249 253 309 340 398 415 427 492 579 712 734 799 821 893 907 969 999 1079 1151 1161 1243 1269 1272 1299 1301 1346 1367 1386 1413 1437 1450 1500 2452 2490 2950 3006 3011 3023 3032 3106 3107 3193 3243", "to_the_nearest_spectators_Å": ["H15–F(l) 1.96", "H16–F(l) 1.96", "H15–F(l) 2.09"], "structure_Å": "C1 0.00 0.00 4.53; H2 -0.98 0.47 4.70; H3 -0.09 -1.08 4.70; H4 0.71 0.41 5.26; C5 0.50 0.29 3.10; C6 1.85 -0.38 2.91; H7 2.28 -0.18 1.87; H8 1.85 -1.46 3.06; H9 2.62 0.11 3.53; C10 0.60 1.79 2.91; H11 1.41 2.21 3.52; H12 0.99 2.05 1.87; H13 -0.33 2.33 3.05; N14 -0.55 -0.32 2.18; H15 -0.64 -1.33 2.41; H16 -1.47 0.11 2.41; Ir(s) 2.10 -0.35 -0.05; Ir(s) 0.75 2.00 -0.06; Ir(s) -0.56 -0.33 0.05; F(l) -1.95 -2.71 1.91; F(l) -3.31 -0.34 1.91; F(l) 0.74 -2.82 1.92"}, "run_times": ["a search for a fragment's layers with the learned potential PET-MAD (118 atoms): 2,085 s on 16 vCPUs (AMD EPYC).", "anneals by molecular dynamics, and relaxations with a learned potential, and not DFT (108 atoms): 127 s on one shared H100.", "relaxations with a learned potential, and not DFT, 2 runs (108 to 124 atoms): 1 to 3 s each on one shared H100.", "rev-vdW-DF2 relaxation of a slab in our DFT code, 9 runs (108 to 124 atoms): 71 to 345 s each on 16 vCPUs (AMD EPYC, Intel Xeon).", "rev-vdW-DF2 single point on a slab in our DFT code, with a search for lower electronic states, 4 runs (108 to 124 atoms): 86 to 1,901 s each on 16 vCPUs (AMD EPYC, Intel Xeon).", "a search for a fragment's poses with the learned potential PET-MAD (112 atoms): 817 s on 16 vCPUs (AMD EPYC).", "a search for a fragment's poses among spectators with the learned potential PET-MAD (124 atoms): 719 s on 16 vCPUs (Intel Xeon).", "r²SCAN+rVV10 single point on a slab in our DFT code, with a search for lower electronic states, 2 runs (108 to 124 atoms): 386 to 534 s each on 16 vCPUs (Intel Xeon).", "optB88-vdW single point on a slab in our DFT code, with a search for lower electronic states, 2 runs (108 to 124 atoms): 103 to 236 s each on 16 vCPUs (AMD EPYC, Intel Xeon).", "RPBE single point on a slab in our DFT code, with a search for lower electronic states, 2 runs (108 to 124 atoms): 83 to 318 s each on 16 vCPUs (AMD EPYC, Intel Xeon).", "rev-vdW-DF2 force constants of an adsorbate by finite differences in our DFT code, 3 runs (124 atoms): 1,508 to 3,299 s each on 16 vCPUs (AMD EPYC, Intel Xeon)."]}